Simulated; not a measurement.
{"material": "amorphous B₄₄Si₃₉Ge₁₇ oxide", "nominal_atomic_percent": {"B": 15.83, "Ge": 6.12, "O": 64.03, "Si": 14.03}, "how_its_cells_were_made": "The learned potential PET-MAD-S 1.6 cooled 6 melts of about 100 atoms (starting temperature 3900 to 4500 K) at 110 to 120 K/ps, with its pressure corrected to DFT's, to 45% of their starting temperature, and then to 300 K in a few ps. VASP, in r²SCAN+rVV10 without spin, then relaxed each glass's atoms and volume at 0 K. Springs kept the hot anions from pairing. So fast a quench leaves more disorder than a real glass has, and the composition may really crystallise or unmix.", "caution": "Some of these results are doubtful; see the notes after them.", "cells": 6, "density": {"method": "The volume that VASP's r²SCAN+rVV10 gave after the learned potential's quench.", "known_error": "It was 4% from the measured density (root mean square) in 45 oxide glasses and dense films.", "caution": "Some of these results are doubtful; see the notes after them.", "g_per_cm3": 2.29, "notes_on_the_results": {"caution": ["In cell 5, 12% of the volume lies over 2.2 Å from any atom, where another cell of this glass has 4%. Such holes can put the density, the conductivity and the dielectric constants far under a dense film's."]}}, "thermal_conductivity": {"method": "Calculated by the harmonic theory of Allen and Feldman, in r²SCAN+rVV10 without spin, by our plane-wave PAW DFT code. That relaxed each cell's atoms again at its volume, to 0.003 eV/Å, and found its force constants by perturbation theory, at 500 eV and Γ. They were interpolated to 4×4×4 wavevectors, with the long-ranged forces of the Born charges. A mode's diffusivity sums its couplings to the others by the heat flux, and we gave that sum's delta function a Gaussian's standard deviation of 1.6 to 1.7 meV, which is four spacings of the lower half of the modes. The modes have Bose–Einstein statistics, and the structure is frozen at every temperature. Anharmonicity, the long free paths of sound waves, any electrons' heat and a film's interfaces are left out.", "known_error": "It usually reads low, and it failed its check on films. For about 55 bulk oxide glasses at room temperature, it gave a median 0.8 of the measured value, and 0.65 to 1.1 for eight in ten. About a quarter of those were measured as diffusivities, which we multiplied by our own heat capacities. For 19 oxide and nitride films the median was 0.8 too, but that range was 0.5 to 1.6, and it predicted the changes between one laboratory's films no better than assuming none. In–Zn and In–Ga–Zn oxides read 0.45 to 0.75, and no oxide of Hf or Zr could be checked. Other temperatures are nearly unchecked, and the cold values can be much lower still, as Si₃N₄'s was at 100 K.", "numerical_tests": "In tests on three to fourteen oxide cells each, other k-points, a higher cutoff or HSE06 moved the value at 300 K by under 2%. Twice the atoms moved Al₂O₃'s by 2%, and SiO₂'s by −1 ± 8%. VASP's force constants, with our own sum, agreed within 3% in two cells.", "at_300_k_w_per_m_k": 0.572, "its_standard_error_over_the_cells": 0.02, "by_cell_at_300_k_w_per_m_k": {"1": 0.58, "2": 0.571, "3": 0.586, "4": 0.64, "5": 0.516, "6": 0.542}, "thermal_diffusivity_at_300_k_mm2_per_s": 0.355, "by_temperature_w_per_m_k": {"100 K": 0.322, "150 K": 0.419, "200 K": 0.485, "250 K": 0.534, "300 K": 0.572, "400 K": 0.631, "500 K": 0.672, "600 K": 0.701}}, "minimum_thermal_conductivity": {"method": "Cahill and Pohl's formula, for comparison, with the speeds of sound from Voigt's averages of VASP's r²SCAN+rVV10 elastic constants. For those a learned potential proposed how the ions follow a strain.", "known_error": "For about 75 oxides and nitrides, the value at 300 K was a median 1.0 times the measured one, and 0.7 to 1.6 for eight in ten. Such cells' Young's moduli average about a fifth under the measured ones, so the speeds are probably a tenth low.", "longitudinal_and_transverse_speeds_km_per_s": [4.34, 2.63], "at_300_k_w_per_m_k": 0.82, "at_high_temperature_w_per_m_k": 0.89}, "thermodynamics": {"method": "Our harmonic sums over the same r²SCAN+rVV10 modes of our DFT code, at constant volume.", "known_error": "They weren't checked against measurements. They leave out anharmonicity, expansion, the glass transition and the configurational entropy.", "heat_capacity_j_per_g_k": {"100 K": 0.279, "150 K": 0.41, "200 K": 0.523, "250 K": 0.621, "300 K": 0.704, "400 K": 0.837, "500 K": 0.932, "600 K": 0.999}, "vibrational_entropy_at_300_k_j_per_k_and_mole_of_atoms": 15.0, "zero_point_energy_mev_per_atom": 111.0}, "vibrations": {"method": "Our sums over the same harmonic r²SCAN+rVV10 modes and Allen–Feldman diffusivities of our DFT code, with the cells pooled. A participation ratio is 1 where all atoms share a mode's energy equally.", "known_error": "They weren't checked against measurements. In four cells of various glasses, VASP's wavenumbers agreed within about 5 cm⁻¹ (root mean square). So small a cell describes the lowest band poorly, and overstates a localised mode's participation ratio.", "columns": ["per cent of the modes", "their mean diffusivity in mm²/s", "per cent of the conductivity at 300 K", "their mean participation ratio at Γ", "per cent of the infrared intensity at Γ, by the Born charges of every cell"], "by_wavenumber_per_cm": {"0 to 100": [8.6, 0.655, 27.2, 0.43, 0.0], "100 to 200": [11.7, 0.49, 27.1, 0.42, 0.3], "200 to 300": [11.0, 0.383, 18.3, 0.39, 1.6], "300 to 400": [9.6, 0.27, 10.2, 0.37, 2.1], "400 to 500": [8.7, 0.224, 6.6, 0.34, 4.1], "500 to 600": [5.9, 0.159, 2.7, 0.28, 2.5], "600 to 700": [9.0, 0.15, 3.1, 0.22, 4.2], "700 to 800": [5.9, 0.151, 1.6, 0.23, 3.2], "800 to 900": [4.4, 0.118, 0.8, 0.17, 4.2], "900 to 1000": [4.8, 0.11, 0.6, 0.15, 10.9], "1000 to 1100": [5.2, 0.148, 0.6, 0.13, 14.9], "1100 to 1200": [4.4, 0.134, 0.4, 0.13, 8.7], "1200 to 1300": [2.2, 0.103, 0.1, 0.09, 8.8], "1300 to 1400": [5.1, 0.295, 0.5, 0.14, 24.4], "1400 to 1500": [3.4, 0.364, 0.3, 0.14, 9.6], "1500 to 1600": [0.2, 0.036, 0.0, 0.07, 0.2], "2000 to 2100": [0.1, 0.012, 0.0, 0.02, 0.3]}}, "dielectric_response": {"method": "Perturbation theory in r²SCAN+rVV10 by our DFT code, on a shifted 2×2×2 mesh, with the ions' part from the harmonic modes at Γ. One soft mode can dominate that part in a cell, so these are medians over every cell.", "known_error": "These weren't themselves checked against measurements. In 356 oxide cells both constants were a median 2% above those of a method in VASP, whose static constant erred by about 25% against measured oxides. That one was 1.6 to 1.8 times too high for five of nine films with much La or Zr, and only 0.4 to 0.6 of the four highest measured constants, those of Nb₂O₅, SrTa₂O₆, LaLuO₃ and a bismuth borate.", "electronic_dielectric_constant": 2.16, "static_dielectric_constant": 3.69, "mean_born_charges_e": {"B": 2.23, "Ge": 3.17, "O": -1.55, "Si": 3.23}}, "notes_on_the_results": {"caution": ["In these cells, as last relaxed in r²SCAN+rVV10 by our DFT code, boron has only two neighbours within 2 Å at 2 of 96 sites. The learned potential's fast quench often leaves such atoms, which a real glass needn't have. In r²SCAN+rVV10, cells with them typically have a harmonic mode at 1,800 to 2,100 cm⁻¹, which cells without them lack."]}, "run_times": ["r²SCAN+rVV10 relaxation, perturbation theory with a field and Allen–Feldman sums in our DFT code, 6 runs (100 to 103 atoms): 458 to 657 s each on 16 vCPUs (AMD EPYC)."]}